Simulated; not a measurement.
{"step": "H2O* + F* → HF* + OH*", "face": "Ir(100)", "about": "Part of a network of reactions for the thermal atomic layer deposition of Ir on itself. The slab was cut from the crystal at rev-vdW-DF2's lattice (a = 3.859 Å), and is 7.7 Å thick, with its lowest 60% of atoms held. In rev-vdW-DF2 its surface energy is 22% above that of the lowest face that was tried, (111). In rev-vdW-DF2's tests of this slab with Cl, CO and an adatom, a finer k-mesh than the energies' moved an energy of adsorption by up to 0.009 eV (0.5%), a wider cell (where the site was the same) by 0.02 eV (0.9%), and more held layers by 0.06 eV (3.3%), where the percentages are of those energies' mean size. This face is as it was cut. A real clean Ir(100) takes on a denser, nearly hexagonal top layer, which many adsorbates undo, and which wasn't calculated.", "method": "Plane-wave PAW DFT in our DFT code. rev-vdW-DF2 made the structures and vibrations, from starts that learned potentials proposed, and r²SCAN+rVV10, optB88-vdW and RPBE are single points on those structures. optB88-vdW is close kin to rev-vdW-DF2, so their agreement shows little, and RPBE has no dispersion, so it binds large fragments too weakly. A star marks what is adsorbed. Each fragment is alone in its cell on a clean face, where a film that grows is crowded and rough. Energies are electronic, with no zero-point energy unless they say so. The slab is Ir80, with its lowest 48 atoms held, in a cell of 1.19 nm² by 22.5 Å, with a dipole correction. Its k-mesh is 2×2 shifted for structures and 3×3 shifted for energies, which are extrapolated from a Gaussian smearing of 0.2 eV. Each energy had a search for lower electronic states. rev-vdW-DF2's also tested for a magnet, and the other methods have spin only where it found one. Wavenumbers are with the slab held still, so by the reduced mass the stretch of a bond to one of its atoms is too low, by up to about half where that atom is much the lighter. Reactants and products are each at their lowest found, and apart, from runs that aren't among those timed here. Atoms count as bonded within 1.22 times the sum of their covalent radii plus 0.1 Å, and hollows of different stacking aren't told apart.", "search": "The learned potential PET-MAD began 18 scans and 40 guesses with the bonds half made, and refined the lowest, which it also tried at 24 other places. Another learned potential climbed from 32 copies of the lowest tops. DFT tried 2 of the lowest paths, and a lower one may exist. Moves between sites and conformers are taken to be faster than the step. One calculator jumped between all these structures, which is the likely cause of any warning on its trajectory's energy.", "known_errors": ["Against 15 barriers of small molecules on Ru, Rh, Ir and NiAl, derived from measurements (three are those of functionals that match molecular beams, one of them RPBE), the mean absolute error was 0.41 eV (46% of the mean size) in rev-vdW-DF2, 0.50 (55%) in r²SCAN+rVV10, 0.35 (39%) in optB88-vdW and 0.16 (18%) in RPBE. On average rev-vdW-DF2 put the 7 from the gas 0.56 eV (77%) too low, the 5 splittings on the surface 0.29 eV (31%) too low and the 3 recombinations 0.28 eV (22%) too high. In rev-vdW-DF2, 29 differences between them of over 0.2 eV (0.87 on average) were 58% off, and 86% had the right sign. So rev-vdW-DF2 missed our pass mark (0.2 eV and 25%, with differences under 50% off and 85% right in sign). RPBE met it. Trends between faces are barely tested. No measured case had a halogen, a precursor or a large ligand, or was on Mo or a silicide.", "A random 162 steps were searched again on PET-MAD alone, about three times as hard and from another seed. In rev-vdW-DF2 its top was over 0.1 eV lower (about 14% of a typical barrier) in 24, and that much higher in 11. Only 10 of the lower ones were converged saddles that lead to the products, and those were at most 0.5 eV lower.", "As a test of the program alone, VASP made r²SCAN+rVV10 single points on the same structures for 1099 steps of smaller fragments without spin. Its barriers differed from our DFT code's by a mean 0.004 eV (0.6% of their mean size), and by at most 0.03."], "outcome": "The top is a saddle that was converged on DFT's forces, with a negative curvature along its mode. DFT relaxations from its two sides gave the structures before and after it. Those could stop at 0.05 eV/Å, so either may be a shelf and no true minimum.", "top_above_the_reactants_eV": {"rev-vdW-DF2": -0.16, "r²SCAN+rVV10": -0.12, "optB88-vdW": -0.14, "RPBE": -0.05, "range": "0.11 eV, 94% of their mean size (0.04 eV without RPBE)"}, "reaction_energy_eV": {"rev-vdW-DF2": 0.02, "r²SCAN+rVV10": 0.14, "optB88-vdW": 0.04, "RPBE": -0.12, "range": "0.26 eV, of values near zero (0.12 eV without RPBE)", "signs": "differ, but only by RPBE's"}, "rates": {"about": "By transition-state theory, at kT/h over the highest in free energy of the top and the two sides, with no tunnelling, diffusion or count of equivalent paths. Where two fragments meet, a constant is per site, and is to be multiplied by both coverages. The adsorbate's atoms vibrate harmonically on a rigid slab, with imaginary modes and those under 50 cm⁻¹ raised to that, which understates the entropy of what is loosely bound.", "°C": [200, 300, 400], "forward": {"rev-vdW-DF2_zero_point_change_to_the_top_eV": -0.05, "rev-vdW-DF2_prefactor_over_the_top_at_300_°C_per_s": "1.5e+11", "log10_rate_constant_per_s": {"rev-vdW-DF2": [13.0, 13.0, 12.7], "r²SCAN+rVV10": [13.0, 12.7, 12.4], "optB88-vdW": [13.0, 12.8, 12.5], "RPBE": [12.3, 12.0, 11.8], "range": [0.7, 1.0, 0.9], "range_without_RPBE": [0.0, 0.3, 0.3]}}, "backward": {"rev-vdW-DF2_zero_point_change_to_the_top_eV": 0.02, "rev-vdW-DF2_prefactor_over_the_top_at_300_°C_per_s": "1.7e+10", "log10_rate_constant_per_s": {"rev-vdW-DF2": [11.6, 11.6, 11.3], "r²SCAN+rVV10": [12.8, 12.3, 11.9], "optB88-vdW": [11.8, 11.6, 11.3], "RPBE": [9.4, 9.4, 9.4], "range": [3.4, 2.9, 2.5], "range_without_RPBE": [1.2, 0.7, 0.6]}}}, "in_rev-vdW-DF2": {"apart": {"H2O*": "O to 1 Ir", "F*": "F to 2 Ir", "HF*": "no bond to the slab", "OH*": "O to 2 Ir"}, "along_the_path": {"before": {"eV_against_the_top_on_the_structures_mesh": -0.24, "parting_O1–H3_Å": 1.03, "forming_H3–F4_Å": 1.46, "bonded": "O to 1 Ir; F to 1 Ir"}, "top": {"eV_against_the_top_on_the_structures_mesh": 0.0, "parting_O1–H3_Å": 1.11, "forming_H3–F4_Å": 1.27, "bonded": "O to 2 Ir; F to 1 Ir"}, "after": {"eV_against_the_top_on_the_structures_mesh": -0.05, "parting_O1–H3_Å": 1.46, "forming_H3–F4_Å": 1.01, "bonded": "O to 2 Ir"}}, "at_the_top": {"bonds_to_the_slab_Å": {"O1–Ir(s)": [2.22, 2.35], "F4–Ir(s)": [2.12]}, "own_bonds_Å": {"O1–H2": 0.98, "O1–H3": 1.11, "H3–F4": 1.27}, "bader_charge_e": -0.51, "bader_charges_e": {"O1": -1.11, "H2": 0.59, "H3": 0.66, "F4": -0.66}, "work_function_eV": {"clean": 5.81, "with_it": 5.44}, "d_band_centre_of_the_bonded_atoms_when_clean_eV": -2.02, "largest_move_of_a_slab_atom_Å": 0.1, "wavenumbers_cm-1": "50i 103 160 195 324 504 588 733 1080 1316 1678 3638", "structure_Å": "O1 0.00 0.00 1.80; H2 0.08 0.69 2.48; H3 0.34 -1.01 2.11; F4 0.86 -2.17 2.13; Ir(s) -1.55 0.25 0.05; Ir(s) 1.32 0.30 0.03; Ir(s) 1.26 -2.53 0.08"}}, "notes": ["In rev-vdW-DF2, r²SCAN+rVV10, optB88-vdW, RPBE the top lies below the reactants or the products, so the barrier is only the rise to the higher of those."], "notes_on_the_results": {"doubts": ["The minimum just after the top lies 0.25 eV below the products apart, so the way back from there is that much higher.", "The minimum just before the top, with the reactants side by side, lies 0.42 eV below them apart, so the barrier from there is that much higher."]}, "run_times": ["a search for a fragment's poses with the learned potential PET-MAD (83 atoms): 185 s on 16 vCPUs (Intel Xeon).", "a search for a step's saddles with the learned potential PET-MAD (84 atoms): 1,032 s on 16 vCPUs (AMD EPYC).", "rev-vdW-DF2 search for a saddle and its ends in our DFT code, with the learned potential PET-MAD choosing the steps (84 atoms): 1,028 s on 16 vCPUs (Intel Xeon).", "rev-vdW-DF2 relaxation of a slab in our DFT code (80 atoms): 58 s on 16 vCPUs (Intel Xeon).", "rev-vdW-DF2 single point on a slab in our DFT code, with a search for lower electronic states, 3 runs (80 to 84 atoms): 42 to 414 s each on 16 vCPUs (AMD EPYC).", "r²SCAN+rVV10 single point on a slab in our DFT code, with a search for lower electronic states, 2 runs (80 to 84 atoms): 184 to 379 s each on 16 vCPUs (AMD EPYC, Intel Xeon).", "optB88-vdW single point on a slab in our DFT code, with a search for lower electronic states, 2 runs (80 to 84 atoms): 59 to 99 s each on 16 vCPUs (AMD EPYC, Intel Xeon).", "RPBE single point on a slab in our DFT code, with a search for lower electronic states, 2 runs (80 to 84 atoms): 84 to 107 s each on 16 vCPUs (Intel Xeon).", "searches for saddles and their ends with a learned potential, and not DFT (84 atoms): 24 s on one shared H100.", "rev-vdW-DF2 force constants of an adsorbate by finite differences in our DFT code (84 atoms): 418 s on 16 vCPUs (AMD EPYC)."]}